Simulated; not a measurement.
{"formula": "YZr2F11", "space_group": "Ibam", "property": "spin–orbit splittings at the band edges", "method": {"name": "r²SCAN with spin–orbit coupling", "program": "dft", "known_error": "In our tests on 11 semiconductors with no atom heavier than tellurium, r²SCAN's split-off energies were typically 5% under the measured ones (in Carrier and Wei, arXiv:cond-mat/0403409), while its gaps are usually too narrow, and its spin splittings have had only one test against measurement (Sakano et al., arXiv:1205.3005)."}, "notes": ["The bands, and so the gap, were made self-consistent with spin–orbit coupling, with no atom moved.", "The crystal has an inversion, which with time reversal keeps every level twofold, so no band's spins are split.", "Coordinates of k are in the reciprocal axes of the conventional cell.", "The remaining notes are on the crystal's structure and ground state.", "The gap of a halide in r²SCAN is typically 25 to 35% too narrow, by our tests."], "values": {"r²SCAN_gap_without_the_coupling_eV": 6.63, "r²SCAN_gap_with_the_coupling_eV": 6.63, "valence_top_at": "near k = (0.67, 0, 0)", "conduction_bottom_at": "Γ", "valence_spin_splitting_meV": 0, "valence_spin_splitting_coefficient_α_eV_Å": 0, "conduction_spin_splitting_meV": 0, "conduction_spin_splitting_coefficient_α_eV_Å": 0}, "structure": {"cell": {"a": 7.747, "b": 9.923, "c": 10.594}, "sites": [["Y", "4a", 0, 0, 0.25], ["Zr", "8j", 0.1369, 0.3184, 0], ["F", "4d", 0.5, 0, 0], ["F", "8j", 0.1286, 0.7174, 0], ["F", "16k", 0.101, 0.1804, 0.14], ["F", "16k", 0.2286, 0.0752, 0.3671]], "relaxed_in": "r²SCAN", "starting_structure": "a calculated one from the Alexandria database"}, "ground_state": {"method": "r²SCAN", "program": "dft", "energy_above_hull_meV_per_atom": 9, "magnetic_order": "none"}, "notes_on_the_results": {"notes": ["Without the coupling, neither edge is a threefold level that lies clear of the other bands, so no split-off energy is given."]}, "run_times": {"this_property": ["r²SCAN+SOC single point with band energies (28 atoms, 3×3×3 k-mesh, with a search for the band edges over many further k-points): 12 s on 16 vCPUs (AMD EPYC)."]}}